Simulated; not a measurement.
{"formula": "TaPd2Te3", "space_group": "P2_1/m", "property": "Bader charges", "method": {"name": "r²SCAN+rVV10, with Bader's analysis of the density", "program": "our DFT code", "known_error": "In our tests on over 100 crystals, our DFT code's and VASP's mean charges of an element differed by 0.01 e in the median, and by about 0.3 e at most, in perchlorates, where our DFT code's match a calculation with all the electrons."}, "notes": ["Sites are numbered by element in the order of the structure's list, and are given only where an element's atoms differ by 0.05 e or more.", "A Bader charge is not an oxidation state: in a salt it's usually smaller, and in an alloy it also counts how the atoms share the space.", "Our own script averages the atoms' charges, and gives any maximum of the density on a bond between two like atoms of a non-metal or metalloid to those atoms.", "Electrons between the atoms, as in an electride, count as an atom's unless the density has a maximum there.", "The values leave out spin–orbit coupling."], "structure": {"cell": {"a": 7.746, "b": 3.753, "c": 10.492, "beta": 104.69}, "sites": [["Pd", "2e", 0.0566, 0.25, 0.4267], ["Pd", "2e", 0.6061, 0.25, 0.091], ["Ta", "2e", 0.2127, 0.25, 0.7032], ["Te", "2e", 0.5728, 0.25, 0.8204], ["Te", "2e", 0.6966, 0.25, 0.4768], ["Te", "2e", 0.9591, 0.25, 0.1651]], "relaxed_in": "r²SCAN+rVV10", "starting_structure": "a calculated one from the Alexandria database"}, "values": {"mean_charges_e": {"Pd": -0.37, "Ta": 1.45, "Te": -0.24}, "charges_of_unlike_sites_e": {"Pd1": -0.41, "Pd2": -0.33, "Te1": -0.1, "Te2": -0.29, "Te3": -0.33}, "mean_basin_volumes_Å3": {"Pd": 18.5, "Ta": 14.6, "Te": 32.0}}, "ground_state": {"method": "r²SCAN+rVV10", "program": "our DFT code", "energy_above_hull_meV_per_atom": 12, "magnetic_order": "none"}, "run_times": {"this_property": ["Our DFT code, r²SCAN+rVV10 single point with Bader charges (12 atoms, 320 k-points): 23 s on 16 vCPUs (AMD EPYC)."]}}